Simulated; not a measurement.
{"material": "amorphous Ta₄₄Zr₃₃Al₂₃ oxide", "nominal_atomic_percent": {"Al": 7.41, "O": 67.79, "Ta": 14.17, "Zr": 10.63}, "how_its_cells_were_made": "The learned potential PET-MAD-S 1.6 cooled 6 melts of about 102 atoms (starting temperature 4000 to 4500 K) at 89 to 98 K/ps, with its pressure corrected to DFT's, to 45% of their starting temperature, and then to 300 K in a few ps. VASP, in r²SCAN+rVV10 without spin, then relaxed each glass's atoms and volume at 0 K. Springs kept the hot anions from pairing. So fast a quench leaves more disorder than a real glass has, and the composition may really crystallise or unmix.", "cell": "Number 5 of 6. One cell's values scatter about the glass's.", "atoms_in_the_cell": {"Al": 8, "O": 69, "Ta": 14, "Zr": 11}, "structure": {"method": "A learned potential's quench, last relaxed in r²SCAN+rVV10 by our DFT code.", "cubic_cell_side_angstrom": 10.897, "positions_angstrom": {"Al": [[1.0, 4.23, 7.15], [0.21, 2.28, 3.78], [0.0, 3.81, 1.71], [10.51, 9.02, 5.01], [3.07, 3.56, 4.89], [5.57, 1.86, 6.55], [1.92, 7.94, 5.8], [2.61, 2.05, 7.25]], "O": [[0.3, 4.05, 3.41], [6.0, 1.6, 8.3], [2.09, 2.19, 4.26], [0.07, 3.94, 8.86], [0.1, 10.08, 1.55], [2.78, 8.7, 1.89], [3.13, 6.97, 5.12], [1.31, 7.5, 0.3], [6.52, 5.89, 5.2], [6.95, 6.89, 2.57], [9.47, 7.4, 1.44], [10.28, 4.7, 6.33], [8.03, 9.82, 1.44], [2.96, 8.34, 9.6], [3.39, 1.31, 8.63], [4.73, 9.94, 8.47], [4.36, 6.63, 2.16], [7.87, 10.02, 9.78], [1.97, 8.56, 7.43], [0.2, 7.4, 5.59], [1.01, 2.18, 10.26], [8.38, 2.23, 9.86], [2.47, 3.7, 8.06], [8.44, 4.76, 9.55], [7.65, 8.97, 4.57], [2.34, 0.36, 2.34], [6.71, 3.17, 6.57], [9.56, 2.56, 4.81], [10.03, 0.79, 10.79], [2.47, 0.31, 6.43], [2.41, 5.87, 9.82], [0.26, 0.61, 4.5], [1.74, 4.58, 5.53], [0.22, 2.07, 1.99], [5.93, 9.35, 2.85], [4.09, 0.55, 0.13], [3.95, 2.53, 6.13], [3.93, 10.22, 4.21], [7.77, 5.14, 7.27], [4.21, 4.5, 4.04], [9.06, 2.58, 7.56], [9.22, 5.69, 4.26], [0.93, 6.61, 3.19], [4.88, 8.83, 0.34], [1.74, 10.59, 10.24], [9.35, 4.48, 1.27], [8.97, 7.44, 7.51], [7.2, 9.18, 7.5], [1.4, 9.32, 4.67], [6.07, 0.48, 5.62], [9.85, 8.7, 3.45], [10.79, 8.74, 9.06], [5.86, 3.67, 9.56], [0.89, 6.09, 7.75], [6.39, 1.36, 0.16], [5.15, 1.12, 2.67], [6.13, 4.22, 1.34], [5.92, 7.13, 8.38], [7.0, 3.33, 3.93], [4.69, 6.28, 10.63], [8.24, 1.49, 1.96], [10.27, 0.46, 8.24], [9.74, 10.02, 6.21], [10.37, 6.41, 9.87], [0.83, 2.3, 6.91], [3.6, 3.21, 10.63], [5.36, 8.2, 5.63], [1.19, 4.5, 0.72], [7.32, 6.76, 10.87]], "Ta": [[1.24, 7.4, 9.09], [2.03, 4.03, 10.01], [0.15, 5.62, 4.58], [3.36, 7.53, 0.43], [1.04, 0.58, 0.83], [5.91, 6.01, 1.11], [9.05, 5.97, 0.21], [10.21, 2.08, 9.22], [2.27, 0.22, 4.5], [5.85, 9.75, 4.74], [7.31, 3.42, 8.46], [8.02, 8.48, 2.71], [8.15, 0.56, 0.33], [4.82, 1.89, 9.9]], "Zr": [[8.04, 4.26, 5.25], [0.59, 8.2, 2.03], [4.27, 10.36, 1.84], [10.1, 1.24, 6.23], [6.5, 2.44, 2.3], [6.97, 7.21, 6.77], [6.07, 8.86, 9.31], [2.8, 10.16, 8.54], [9.15, 9.46, 8.15], [4.74, 6.35, 4.23], [9.64, 5.61, 8.05]]}}, "density": {"method": "The volume that VASP's r²SCAN+rVV10 gave after the learned potential's quench.", "known_error": "It was 4% from the measured density (root mean square) in 45 oxide glasses and dense films.", "g_per_cm3": 6.23}, "thermal_conductivity": {"method": "Calculated by the harmonic theory of Allen and Feldman, in r²SCAN+rVV10 without spin, by our plane-wave PAW DFT code. That relaxed the cell's atoms again at its volume, to 0.003 eV/Å, and found its force constants by perturbation theory, at 500 eV and Γ. They were interpolated to 4×4×4 wavevectors, with the long-ranged forces of the Born charges. A mode's diffusivity sums its couplings to the others by the heat flux, and we gave that sum's delta function a Gaussian's standard deviation of 1.2 meV, which is four spacings of the lower half of the modes. The modes have Bose–Einstein statistics, and the structure is frozen at every temperature. Anharmonicity, the long free paths of sound waves, any electrons' heat and a film's interfaces are left out.", "known_error": "It usually reads low, and it failed its check on films. For about 55 bulk oxide glasses at room temperature, it gave a median 0.8 of the measured value, and 0.65 to 1.1 for eight in ten. About a quarter of those were measured as diffusivities, which we multiplied by our own heat capacities. For 19 oxide and nitride films the median was 0.8 too, but that range was 0.5 to 1.6, and it predicted the changes between one laboratory's films no better than assuming none. In–Zn and In–Ga–Zn oxides read 0.45 to 0.75, and no oxide of Hf or Zr could be checked. Other temperatures are nearly unchecked, and the cold values can be much lower still, as Si₃N₄'s was at 100 K.", "at_300_k_w_per_m_k": 0.829, "along_x_y_and_z_at_300_k_w_per_m_k": [0.776, 0.911, 0.799], "by_temperature_w_per_m_k": {"100 K": 0.403, "150 K": 0.561, "200 K": 0.678, "250 K": 0.765, "300 K": 0.829, "400 K": 0.911, "500 K": 0.959, "600 K": 0.988}}, "dielectric_response": {"method": "Perturbation theory in r²SCAN+rVV10 by our DFT code, on a shifted 2×2×2 mesh, with the ions' part from the harmonic modes at Γ. One soft mode can dominate that part in a cell.", "known_error": "These weren't themselves checked against measurements. In 356 oxide cells both constants were a median 2% above those of a method in VASP, whose static constant erred by about 25% against measured oxides. That one was 1.6 to 1.8 times too high for five of nine films with much La or Zr, and only 0.4 to 0.6 of the four highest measured constants, those of Nb₂O₅, SrTa₂O₆, LaLuO₃ and a bismuth borate.", "electronic_dielectric_constant": 4.17, "static_dielectric_constant": 17.8, "mean_born_charges_e": {"Al": 3.11, "O": -2.36, "Ta": 5.87, "Zr": 5.08}}, "run_times": ["r²SCAN+rVV10 relaxation, perturbation theory with a field and Allen–Feldman sums in our DFT code (102 atoms): 587 s on 16 vCPUs (AMD EPYC)."]}